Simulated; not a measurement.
{"formula": "Co2MnSn", "space_group": "Fm-3m", "property": "relaxed structure and ground state", "method": {"name": "rVV10", "program": "VASP 6.6.1", "in_general": "The crystal is relaxed with density functional theory in VASP, a plane-wave PAW code, using rVV10, a nonlocal van der Waals functional, with spin. DFT starts from a learned potential's guess (PET-MAD or PET-OMat) where that lies near the starting structure, and from the starting structure too where the guess goes far. A few collinear magnetic orders are tried wherever a moment survives, and the relaxation keeps the starting symmetry unless such an order lowers it. All this is at 0 K, for perfectly ordered crystals, without zero-point energy, spin–orbit coupling or a Hubbard U. VASP gives the energies, forces and stresses, and our own optimiser moves the atoms and the cell, with the stress corrected for the finite cutoff.", "caveats": ["This functional's exchange is a GGA's, which makes a magnetic insulator's gap far too narrow, or closes it. In our test rev-vdW-DF2 gave NiCl₂ 1.0 eV, where HSE06 gave 4.2."]}, "notes": ["This functional's exchange is a GGA's, which makes a magnetic insulator's gap far too narrow, or closes it. In our test rev-vdW-DF2 gave NiCl₂ 1.0 eV, where HSE06 gave 4.2."], "structure": {"cell": {"a": 6.014}, "sites": [["Co", "8c", 0.25, 0.25, 0.25], ["Mn", "4a", 0, 0, 0], ["Sn", "4b", 0.5, 0.5, 0.5]], "relaxed_in": "rVV10", "starting_structure": "a measured one from the Crystallography Open Database", "before_relaxation": {"space_group": "Fm-3m", "cell": {"a": 6.01}, "sites": [["Co", "8c", 0.25, 0.25, 0.25], ["Mn", "4a", 0, 0, 0], ["Sn", "4b", 0.5, 0.5, 0.5]]}}, "values": {"volume_Å3_per_atom": 13.59, "density_g_per_cm3": 8.9, "formation_energy_eV_per_atom": -0.051, "band_gap_eV": 0.0, "magnetic_order": "ferromagnetic", "net_spin_moment_μB_per_formula_unit": 5.02, "largest_atomic_spin_moment_μB": 3.09}, "measured": ["Measured at an unlisted temperature: a = 6.010 Å (Monatshefte für Chemie 107, 977, 1976; COD 1525316). The relaxed volume is 0.2% larger."], "notes_on_the_results": {"notes": ["Relaxed Co₂MnSn: space group Fm-3m, 4 atoms in the primitive cell, 13.59 Å³ per atom, 8.90 g/cm³", "Neighbours: Co has 4 Mn at 2.60 Å, 4 Sn at 2.60 Å and 6 Co at 3.01 Å. Mn has 8 Co at 2.60 Å and 6 Sn at 3.01 Å. Sn has 8 Co at 2.60 Å and 6 Mn at 3.01 Å.", "Formation energy: −0.051 eV per atom, from ferromagnetic hcp Co (space group P6_3/mmc), antiferromagnetic γ-Mn (space group I4/mmm, not its usual form) and grey Sn (space group Fd-3m).", "Magnetism: ferromagnetic, with a net moment of 5.02 μB per formula unit (μ₀M = 1.075 T). The moments within atomic spheres, whose radii are about 0.4 of each atom's shortest bond and so grow with it, are Co 1.02, Mn 3.09, Sn −0.03 μB.", "This is the lowest state found from eight collinear starts. On the structure relaxed from parallel spins, rougher runs with fewer k-points give the states these energies in meV per Co or Mn atom, by the share of Mn–Mn pairs that are opposed: parallel, 0; half at 4.25 Å and 2/3 at 6.02 Å, +108; half at 4.25 Å and all at 6.02 Å, +128; 2/3 at 4.25 Å and none at 6.02 Å, +133. With each relaxed and with the full k-points, the best other state of short period lies 116 meV per Co or Mn atom higher. An order that turns over less often, as with two layers up and two down, or unevenly, as with one spin in four, lies closer to parallel spins, at +108 meV per Co or Mn atom in the rougher runs, but isn't counted as the best other state. The list leaves out further states, from +157 up.", "Band gap (rVV10): none, so it is a metal. The density of states at the Fermi level, averaged over about 0.1 eV, is 0.34 per eV per atom. Its spin polarisation is 85%, in favour of the majority spin. It isn't a half-metal: the minority spin has a gap of 0.50 eV, but the Fermi level lies 0.08 eV below it."]}, "run_times": {"this_calculation": ["VASP, rVV10 single point, 11 runs (spin-polarised): from 17 s (4 atoms, 5×5×5 k-mesh, light settings) to 6.7 min (4 atoms, 432 k-points, light settings) on 16 vCPUs, summing to 26 min.", "VASP, rVV10 single point (16 atoms, 108 k-points, spin-polarised, light settings): 6.3 min on 32 vCPUs (AMD EPYC).", "The learned potential PET-OMat, finite-difference Hessian to precondition DFT's relaxation, 8 runs: from 8 s to 13 s (both of those: 8 atoms) on 4 vCPUs, summing to 88 s.", "VASP, rVV10 relaxation, 8 runs (spin-polarised): from 1.9 min (4 atoms, 7×7×7 k-mesh, 3 steps) to 31 min (8 atoms, 245 k-points, 8 steps) on 16 vCPUs, summing to 99 min.", "VASP, rVV10 single point with band energies (4 atoms, 2,000 k-points, bands at 89 k-points, spin-polarised): 2.1 min on 16 vCPUs (AMD EPYC).", "Together these used 37 vCPU-hours."]}}